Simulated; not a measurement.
{"formula": "LiIrF6", "space_group": "R-3", "property": "electric field gradients and quadrupole couplings", "method": {"name": "r²SCAN", "program": "dft", "known_error": "These runs use the DFT code's usual PAW data, as the ground state did."}, "notes": ["The gradients are for atoms at rest. Vzz is the tensor's principal value of largest size. A coupling is the size of eQVzz/h, for the isotope's tabulated quadrupole moment Q (Stone, IAEA, INDC(NDS)-0833, 2021).", "Spin–orbit coupling is left out, which can move the gradients at and beside Ir. In our tests it moved some heavy elements' by next to nothing, and Bi's in Bi₂Se₃ by over half.", "The gradient at Ir depends on how its open d shell is filled, which spin–orbit coupling, left out here, can change. In our tests on four salts of Fe with nearly degenerate d orbitals, the splittings were mostly 1.6 to 3 times too large.", "The remaining notes are on the crystal's structure and ground state.", "The magnetic orders were compared without spin–orbit coupling, which is strong on Ir, and can change which is lowest.", "r²SCAN can choose the wrong magnetic order, or give one to a crystal that really has none."], "caution": "The crystal's structure or ground state is in some doubt; see the notes after the results.", "values": {"sites": {"Li": {"Vzz_1e21_V_per_m2": -0.052, "asymmetry": 0.34, "isotope": "7Li", "quadrupole_coupling_size_MHz": 0.051, "highest_NQR_line_MHz": 0.026}, "Ir": {"Vzz_1e21_V_per_m2": 45.4, "asymmetry": 0.1, "Vzz_axis": "at 41° to its shortest bond (to F)", "isotope": "191Ir", "quadrupole_coupling_size_MHz": 895, "highest_NQR_line_MHz": 448}, "F": {"Vzz_1e21_V_per_m2": 18.5, "asymmetry": 0.4}}}, "structure": {"cell": {"a": 4.995, "c": 13.638}, "sites": [["Li", "3a", 0, 0, 0], ["Ir", "3b", 0, 0, 0.5], ["F", "18f", 0.0133, 0.3753, 0.2477]], "relaxed_in": "r²SCAN", "starting_structure": "a measured one from the Crystallography Open Database"}, "ground_state": {"method": "r²SCAN", "program": "dft", "energy_above_hull_meV_per_atom": 0, "magnetic_order": "antiferromagnetic"}, "notes_on_the_results": {"notes": ["By Löwdin's projections in the DFT code, Ir's d orbitals hold 6.37 electrons, and dxy + dx²−y² − (dxz + dyz)/2 − dz² is +0.58, with z along the axis of Vzz. These counts move charge from anions to cations, so they compare only between sites with like neighbours, and to about 0.03 electron. A positive imbalance makes Vzz more positive, but uneven p orbitals, which aren't counted, often outweigh it.", "The gradient at Ir is less sure than the known error says.", "The gradients are those of the magnetic state, whose order, uneven filling of the orbitals or slight distortion can give a site a gradient or an asymmetry that the structure's symmetry forbids. Where it makes a site's atoms differ, the largest is given. Vzz runs from +17.1 to +18.5 at F. An NQR line leaves out the hyperfine field of that order, which would split it.", "The remaining notes are on the crystal's structure and ground state.", "In its magnetic order, a distortion strains the crystal by up to 1.0% and shifts atoms by up to 0.03 Å, which is averaged out in the structure that is given.", "Without a U, the gap in r²SCAN of a compound with moments on an open d shell can be several times too narrow.", "By the formula's charges, its Ir has four 5d electrons, and in an octahedron spin–orbit coupling usually leaves such an ion with no moment (J = 0). So the real crystal may well have no moments on Ir, and no order of them. In our tests K₂OsBr₆ and Ba₂YIrO₆ kept their moments even with the coupling, though both are really non-magnetic (Warzanowski et al., doi:10.1103/PhysRevB.108.125120, 2023; and Hammerath et al., arXiv:1707.06027, 2017)."]}, "run_times": {"this_property": ["r²SCAN single point with electric field gradients (32 atoms, 128 k-points, spin-polarised): 4.1 min on 16 vCPUs (Intel Xeon).", "r²SCAN single point (32 atoms, 128 k-points, spin-polarised): 76 s on 16 vCPUs (AMD EPYC).", "Together these used 85 vCPU-minutes."]}}